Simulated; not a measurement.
{"formula": "CoAl3O6", "space_group": "R3", "property": "orbital make-up of the electronic states", "method": {"name": "r²SCAN+U (U = 2.3 eV on Co), with Löwdin's projections of the states", "program": "our DFT code", "known_error": "In our tests on eleven compounds of Cr to Ni, VASP's U, which acts on other orbitals than our DFT code's, gave the d states 1 to 9 points more of the valence edge, in one made the lowest empty state another band's, and moved the d states' centre up by up to 0.4 eV and the anion's p down by up to 0.6 in the five where those were compared, while another choice of orbitals often changes a share by 10 to 60% of itself."}, "notes": ["Our DFT code projects the states on free atoms' orbitals, made orthogonal by Löwdin's method, and our own script averages over energy, so counts and shares are approximate.", "A shell's centre is the mean energy of the middle 80% of its filled states, over all its element's atoms, and its marks are the means around their 10% and 90% points. Its count includes its share of the bonds, so a formally empty shell has one too.", "What a shell has below the lowest energy that is counted, as in the 2s bands of N, O and F, is left out, so its count can be short.", "Energies are from the valence-band top, and states are counted down to −12 eV. A shell may have gaps between its marks, so its centre is a mean and needn't be a level. Weight in a distant band can pull a mark far out, and the centre too.", "The U lowers the filled states of the shell that it acts on and raises the empty ones, so these figures depend on its size.", "The shares of the highest filled and the lowest empty state are means over any states that are degenerate with them. Those within 0.3 eV can differ, since a flatter band nearby can outweigh that state.", "The rest of the states lies in shells that aren't named, such as most elements' outer s, or in no orbital, as between the atoms. Most metals' empty p shells aren't projected on, so their neighbours' counts and shares take in part of that weight.", "The remaining notes are on the crystal's structure and ground state.", "In a compound of low-spin Fe, Co or Ni without moments, the gap in r²SCAN+U can be too wide as well as too narrow."], "values": {"filled_shells": {"Co 3d": {"electrons_per_atom": 7.2, "centre_eV": -1.72, "lower_mark_eV": -4.8, "upper_mark_eV": -0.2}, "Al 3p": {"electrons_per_atom": 0.6, "centre_eV": -4.21, "lower_mark_eV": -6.2, "upper_mark_eV": -1.5}, "O 2p": {"electrons_per_atom": 5.1, "centre_eV": -2.99, "lower_mark_eV": -6.0, "upper_mark_eV": -0.7}}, "shares_within_0.3_eV_of_the_valence_band_top_percent": {"O 2p": 55, "Co 3d": 42, "Al 3p": 1, "the rest": 2}, "shares_within_0.3_eV_of_the_conduction_band_bottom_percent": {"Co 3d": 67, "O 2p": 26, "Al 3p": 1, "the rest": 5}, "shares_of_the_highest_filled_state_percent": {"O 2p": 51, "Co 3d": 46, "Al 3p": 2, "the rest": 1}, "shares_of_the_lowest_empty_state_percent": {"Co 3d": 69, "O 2p": 22, "Al 3p": 2, "the rest": 7}}, "structure": {"cell": {"a": 4.764, "c": 12.998}, "sites": [["Co", "3a", 0, 0, 0], ["Al", "3a", 0, 0, 0.199], ["Al", "3a", 0, 0, 0.4934], ["Al", "3a", 0, 0, 0.6947], ["O", "9b", 0.0267, 0.6692, 0.7626], ["O", "9b", 0.0315, 0.3612, 0.2616]], "relaxed_in": "r²SCAN+U (U = 2.3 eV on Co)", "starting_structure": "a calculated one, made by putting other elements into a structure from the Materials Project or the Crystallography Open Database and relaxing it with the learned potential PET-OMat"}, "ground_state": {"method": "r²SCAN+U", "program": "our DFT code", "energy_above_hull_meV_per_atom": 23, "magnetic_order": "none"}, "run_times": {"this_property": ["Our DFT code, r²SCAN+U single point with density of states (10 atoms, 7×7×7 k-mesh, 14×14×14 k-mesh for the density of states): 21 s on 16 vCPUs (AMD EPYC)."]}}